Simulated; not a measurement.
{"formula": "Mg2PtAg", "space_group": "Fm-3m", "property": "electron–phonon coupling and superconductivity", "method": {"name": "Harmonic phonons and their coupling to the electrons by linear response in PBEsol, with spin–orbit coupling, and then the isotropic Eliashberg equations, with an assumed μ* of 0.13, the conventional value (arXiv:cond-mat/9604124), which we take at the phonons' root mean square energy", "program": "dft", "known_error": "In our tests on 11 heavy superconductors it gave 0.4 to 3.4 times the measured transition temperatures, and typically 0.8 times."}, "notes": ["The mesh of phonons stands for a supercell 14 Å wide. The electrons' smearing of 0.4 eV, with which the phonons were calculated, can hide a weak charge-density wave. For the sums over the Fermi surface, the phonons and their coupling were interpolated onto a much denser mesh.", "A transition temperature of zero means that none was found down to 0.1 K.", "It's in PBEsol since we don't run r²SCAN's linear response with spin–orbit coupling."], "caution": "Some of these results are doubtful; see the notes after them.", "values": {"electron_phonon_coupling_lambda": 0.26, "lambda_by_the_element_that_moves": {"Mg": 0.06, "Pt": 0.11, "Ag": 0.09}, "three_lowest_branches_share_of_lambda_percent": 55, "most_strongly_coupled_share_of_the_zone_that_gives_half_of_lambda_percent": 42, "superconducting_temperature_K": 0.0, "superconducting_temperature_at_other_mu_star_K": {"0.10": 0, "0.16": 0}, "superconducting_temperature_anisotropic_K": 0.0, "sommerfeld_coefficient_with_phonon_enhancement_mJ_per_K2_per_mol_of_formula_units": 3.8, "states_of_both_spins_at_fermi_level_per_eV_per_atom": 0.32, "plasma_energy_eV": 7.3, "root_mean_square_fermi_speed_1e6_m_per_s": 1.02, "coupling_weighted_logarithmic_mean_phonon_energy_meV": 9.9, "coupling_weighted_root_mean_square_phonon_energy_meV": 16, "lambda_times_mean_square_phonon_energy_meV2": 67, "phonon_energy_below_which_half_of_lambda_lies_meV": 9.4, "highest_phonon_energy_meV": 37}, "structure": {"cell": {"a": 6.425}, "sites": [["Mg", "8c", 0.25, 0.25, 0.25], ["Pt", "4a", 0, 0, 0], ["Ag", "4b", 0.5, 0.5, 0.5]], "relaxed_in": "r²SCAN", "starting_structure": "a calculated one from the Open Quantum Materials Database"}, "ground_state": {"method": "r²SCAN", "program": "dft", "energy_above_hull_meV_per_atom": 0, "magnetic_order": "none"}, "notes_on_the_results": {"notes": ["The values aren't for the structure given, but for the one to which it relaxes again in PBEsol without spin–orbit coupling, where its volume is 1.2% smaller.", "With an eighth of the points on the mesh for the Fermi surface, λ comes out 1% higher. The full mesh's density of states is within 3% of the converged one. The phonons' own mesh wasn't refined. The phonons were calculated directly at none of the wavevectors that would double the primitive cell, so an instability there could be missed.", "The remaining notes are on the crystal's structure and ground state.", "Learned potentials relaxed some other structures of this formula and put them higher, and DFT didn't calculate them, so one may still be lower."]}, "run_times": {"this_property": ["PBEsol single point (4 atoms, 5×5×5 k-mesh): 4 s on 4 vCPUs (Intel Xeon).", "PBEsol relaxation, 2 runs (4 atoms): 7 s (8×8×8 k-mesh, 5 steps) and 11 s (15×15×15 k-mesh, 4 steps) on 4 vCPUs (Intel Xeon).", "PBEsol+SOC DFPT electron–phonon coupling with its ground state, Boltzmann resistivity and Eliashberg equations (4 atoms, 9×9×9 k-mesh, 3×3×3 q-mesh, 22×22×22 fine k- and q-mesh): 12 min on 60 vCPUs (Intel Xeon).", "Together these used 12 vCPU-hours."]}}